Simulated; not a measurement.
{"formula": "Rb3PbNp3Se8", "space_group": "R-3m", "property": "orbital make-up of the electronic states", "method": {"name": "r²SCAN+rVV10, with Löwdin's projections of the states", "program": "our DFT code", "known_error": "In our tests on 61 crystals, our DFT code and VASP agreed within 0.05 eV on a centre and 1 point on a share nine times in ten, but another choice of orbitals often changes a share by 10 to 60% of itself, and typically moves a centre by 0.1 eV, or by 0.3 for an early metal's d and 0.7 for a metal's p."}, "notes": ["Our DFT code projects the states on free atoms' orbitals, made orthogonal by Löwdin's method, and our own script averages over energy, so counts and shares are approximate.", "A shell's centre is the mean energy of the middle 80% of its filled states, over all its element's atoms, and its marks are the means around their 10% and 90% points. Its count includes its share of the bonds, so a formally empty shell has one too.", "Energies are from the valence-band top, and states are counted down to −12 eV, or −17 for Rb 4p, Pb 6s, Pb 6p, Np 6d and Se 4p. A shell may have gaps between its marks, so its centre is a mean and needn't be a level. Weight in a distant band can pull a mark far out, and the centre too.", "In reality the 5f states of Np are much changed by spin–orbit coupling and by correlation, which are left out, so their figures are only a rough guide.", "The shares of the highest filled and the lowest empty state are means over any states that are degenerate with them. Those within 0.3 eV can differ, since a flatter band nearby can outweigh that state.", "The rest of the states lies in shells that aren't named, such as most elements' outer s, or in no orbital, as between the atoms. Most metals' empty p shells aren't projected on, so their neighbours' counts and shares take in part of that weight.", "The d shell of Np is wide enough to take in part of the neighbours' states, so its weight in the filled states can be too high.", "These states are calculated without spin–orbit coupling, which would split Pb 6p, Rb 4p and Se 4p, and could mix or swap the make-up of the band edges.", "The remaining notes are on the crystal's structure and ground state.", "A partly filled 5f shell has several states in r²SCAN, and a calculation can end in one that is up to 0.1 eV per atom above the lowest, with another gap and another ranking of the magnetic orders.", "The ground state's moments on neptunium are the spins alone, without the orbital moments that spin–orbit coupling brings. The real moments on neptunium, and their order, may be quite different, or they may vanish.", "r²SCAN puts the filled 5f levels of neptunium too high and the empty ones too low, so the real gap may be much wider than r²SCAN's. The ground state leaves out spin–orbit coupling, which may narrow or close its gap.", "r²SCAN+rVV10 can choose the wrong magnetic order, or give one to a crystal that really has none."], "caution": "The crystal's structure or ground state is in some doubt; see the notes after the results.", "structure": {"cell": {"a": 8.545, "c": 23.547}, "sites": [["Rb", "9d", 0.5, 0, 0.5], ["Pb", "3a", 0, 0, 0], ["Np", "9e", 0.5, 0, 0], ["Se", "6c", 0, 0, 0.267], ["Se", "18h", 0.1567, 0.8433, 0.6006]], "relaxed_in": "r²SCAN+rVV10", "starting_structure": "a calculated one from the Alexandria database"}, "values": {"filled_shells": {"Rb 4p": {"electrons_per_atom": 6.0, "centre_eV": -11.46, "lower_mark_eV": -11.9, "upper_mark_eV": -11.2}, "Pb 6s": {"electrons_per_atom": 1.9, "centre_eV": -7.02, "lower_mark_eV": -9.2, "upper_mark_eV": -1.0}, "Pb 6p": {"electrons_per_atom": 1.6, "centre_eV": null, "lower_mark_eV": null, "upper_mark_eV": -1.9}, "Np 6d": {"electrons_per_atom": 2.1, "centre_eV": null, "lower_mark_eV": null, "upper_mark_eV": -1.7}, "Np 5f": {"electrons_per_atom": 4.0, "centre_eV": -1.16, "lower_mark_eV": -2.2, "upper_mark_eV": -0.3}, "Se 4p": {"electrons_per_atom": 4.6, "centre_eV": -2.45, "lower_mark_eV": -3.6, "upper_mark_eV": -1.3}}, "shares_within_0.3_eV_of_the_valence_band_top_percent": {"Np 5f": 72, "Se 4p": 21, "Np 6d": 4, "Pb 6s": 1, "the rest": 2}, "shares_within_0.3_eV_of_the_conduction_band_bottom_percent": {"Np 5f": 82, "Se 4p": 10, "Np 6d": 5, "the rest": 2}, "shares_of_the_highest_filled_state_percent": {"Np 5f": 73, "Se 4p": 25, "the rest": 2}, "shares_of_the_lowest_empty_state_percent": {"Np 5f": 86, "Np 6d": 7, "Se 4p": 5, "the rest": 2}, "other_spins_edge_below_the_valence_band_top_eV": 0.52, "other_spins_edge_above_the_conduction_band_bottom_eV": 1.01, "top_and_bottom_have_opposite_spins": false}, "ground_state": {"method": "r²SCAN+rVV10", "program": "our DFT code", "energy_above_hull_meV_per_atom": 10, "magnetic_order": "ferromagnetic", "kind_of_order_is_decided_in_this_method": false}, "notes_on_the_results": {"notes": ["Part of Pb 6p lies far down, among the s bands, which pull its lower mark down to −11.4 eV, and can pull its centre too, which comes out at −3.78 eV, so neither is given as a value.", "Part of Np 6d lies far down, among the s bands, which pull its lower mark down to −12.6 eV, and can pull its centre too, which comes out at −4.11 eV, so neither is given as a value.", "The highest energy at which Rb 4p holds most of the states is −11.10 eV, and the next band begins 3.15 eV above that.", "The remaining notes are on the crystal's structure and ground state.", "The magnetic order is undecided, since an order that lay near or below parallel spins in rougher runs has no final run on this structure.", "A distortion to a lower symmetry strains the crystal by up to 0.3% and shifts atoms by up to 0.06 Å, which is averaged out in the structure that is given."]}, "run_times": {"this_property": ["Our DFT code, r²SCAN+rVV10 single point with density of states (30 atoms, 48 k-points, 210-point k-mesh for the density of states, spin-polarised): 36 min on 16 vCPUs (Intel Xeon).", "Our DFT code, r²SCAN+rVV10 single point with density of states (30 atoms, 100 k-points, 210-point k-mesh for the density of states, spin-polarised): 56 min on 32 vCPUs (Intel Xeon).", "Our DFT code, r²SCAN+rVV10 single point with density of states, with its SCF unconverged (30 atoms, 100 k-points, 210-point k-mesh for the density of states, spin-polarised): 21 min on 16 vCPUs (Intel Xeon).", "Together these used 45 vCPU-hours."]}}